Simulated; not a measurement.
{"material": "amorphous Zr₅₂Ba₃₃Hf₁₅ oxide", "nominal_atomic_percent": {"Ba": 12.36, "Hf": 5.62, "O": 62.55, "Zr": 19.48}, "how_its_cells_were_made": "The learned potential PET-MAD-S 1.6 cooled 6 melts of about 100 atoms (starting temperature 3900 to 4400 K) at 86 to 97 K/ps, with its pressure corrected to DFT's, to 45% of their starting temperature, and then to 300 K in a few ps. VASP, in r²SCAN+rVV10 without spin, then relaxed each glass's atoms and volume at 0 K. Springs kept the hot anions from pairing. So fast a quench leaves more disorder than a real glass has, and the composition may really crystallise or unmix.", "cell": "Number 6 of 6. One cell's values scatter about the glass's.", "atoms_in_the_cell": {"Ba": 13, "Hf": 6, "O": 63, "Zr": 19}, "structure": {"method": "A learned potential's quench, last relaxed in r²SCAN+rVV10 by our DFT code.", "cubic_cell_side_angstrom": 11.636, "positions_angstrom": {"Ba": [[10.67, 9.27, 8.46], [9.16, 0.15, 6.03], [9.96, 3.65, 4.44], [7.12, 2.94, 7.63], [2.71, 2.7, 5.18], [8.27, 7.02, 6.8], [0.66, 2.72, 0.78], [1.76, 6.25, 10.67], [1.29, 6.02, 6.7], [11.48, 9.56, 0.76], [3.45, 11.48, 2.28], [5.38, 2.38, 11.19], [6.12, 10.18, 5.15]], "Hf": [[4.46, 0.33, 8.09], [0.03, 8.7, 4.98], [2.99, 8.35, 4.11], [10.31, 5.83, 1.35], [1.5, 5.97, 2.6], [3.64, 9.56, 10.43]], "O": [[7.84, 2.24, 3.62], [2.71, 8.29, 8.91], [3.84, 10.48, 6.64], [3.99, 2.5, 2.2], [9.13, 11.42, 9.09], [2.4, 2.27, 10.36], [9.56, 2.51, 6.75], [1.03, 10.8, 8.32], [2.65, 1.12, 7.47], [4.81, 2.25, 8.58], [10.1, 8.13, 10.61], [11.53, 0.26, 11.05], [8.07, 10.98, 3.69], [9.47, 1.77, 0.64], [10.02, 5.17, 8.28], [3.67, 4.48, 6.91], [1.91, 10.19, 11.03], [6.15, 3.89, 1.65], [4.79, 10.04, 0.48], [11.46, 10.56, 5.82], [11.53, 1.75, 9.05], [0.34, 3.76, 6.17], [10.62, 9.6, 3.43], [5.16, 3.82, 4.28], [8.1, 9.54, 7.37], [3.63, 11.6, 9.85], [5.44, 6.29, 2.71], [10.78, 7.66, 6.32], [4.07, 4.82, 9.96], [5.09, 9.8, 8.77], [6.42, 0.24, 7.44], [10.77, 4.82, 11.28], [6.7, 0.28, 10.44], [4.17, 7.41, 5.62], [11.57, 4.67, 2.55], [8.74, 10.73, 1.13], [9.37, 7.73, 1.56], [5.27, 7.03, 8.19], [8.51, 5.7, 0.27], [4.54, 9.26, 3.26], [7.85, 6.71, 9.59], [7.85, 8.21, 4.42], [6.51, 0.79, 1.67], [4.99, 0.82, 4.37], [6.21, 6.71, 0.22], [1.12, 7.14, 4.22], [10.31, 1.09, 3.59], [6.64, 5.13, 6.27], [6.91, 8.84, 1.57], [6.87, 4.37, 9.86], [1.67, 9.8, 3.66], [9.2, 2.94, 9.54], [2.94, 5.11, 3.95], [0.39, 6.94, 1.23], [2.58, 4.86, 1.24], [1.0, 0.43, 2.0], [1.31, 4.38, 8.7], [1.59, 0.59, 4.88], [3.02, 7.43, 2.31], [8.86, 5.29, 2.8], [1.92, 8.84, 6.09], [3.93, 7.72, 11.3], [7.29, 9.37, 10.52]], "Zr": [[0.24, 11.46, 3.64], [8.69, 0.88, 2.31], [7.16, 5.55, 1.84], [7.24, 10.56, 8.83], [4.01, 8.47, 7.5], [4.18, 4.51, 2.43], [5.79, 6.06, 9.9], [1.51, 0.43, 9.82], [6.79, 10.73, 0.43], [9.03, 4.89, 10.02], [1.81, 11.0, 6.5], [11.0, 3.36, 7.88], [3.1, 3.48, 8.83], [8.57, 9.14, 2.93], [5.88, 2.11, 3.28], [9.89, 1.18, 10.31], [4.88, 5.39, 5.62], [4.91, 8.02, 1.45], [8.31, 7.84, 11.33]]}}, "density": {"method": "The volume that VASP's r²SCAN+rVV10 gave after the learned potential's quench.", "known_error": "It was 4% from the measured density (root mean square) in 45 oxide glasses and dense films.", "g_per_cm3": 5.9}, "thermal_conductivity": {"method": "Calculated by the harmonic theory of Allen and Feldman, in r²SCAN+rVV10 without spin, by our plane-wave PAW DFT code. That relaxed the cell's atoms again at its volume, to 0.003 eV/Å, and found its force constants by perturbation theory, at 500 eV and Γ. They were interpolated to 4×4×4 wavevectors, with the long-ranged forces of the Born charges. A mode's diffusivity sums its couplings to the others by the heat flux, and we gave that sum's delta function a Gaussian's standard deviation of 0.94 meV, which is four spacings of the lower half of the modes. The modes have Bose–Einstein statistics, and the structure is frozen at every temperature. Anharmonicity, the long free paths of sound waves, any electrons' heat and a film's interfaces are left out.", "known_error": "It usually reads low, and it failed its check on films. For about 55 bulk oxide glasses at room temperature, it gave a median 0.8 of the measured value, and 0.65 to 1.1 for eight in ten. About a quarter of those were measured as diffusivities, which we multiplied by our own heat capacities. For 19 oxide and nitride films the median was 0.8 too, but that range was 0.5 to 1.6, and it predicted the changes between one laboratory's films no better than assuming none. In–Zn and In–Ga–Zn oxides read 0.45 to 0.75, and no oxide of Hf or Zr could be checked. Other temperatures are nearly unchecked, and the cold values can be much lower still, as Si₃N₄'s was at 100 K.", "at_300_k_w_per_m_k": 0.66, "along_x_y_and_z_at_300_k_w_per_m_k": [0.694, 0.665, 0.62], "by_temperature_w_per_m_k": {"100 K": 0.361, "150 K": 0.479, "200 K": 0.562, "250 K": 0.619, "300 K": 0.66, "400 K": 0.709, "500 K": 0.736, "600 K": 0.752}}, "dielectric_response": {"method": "Perturbation theory in r²SCAN+rVV10 by our DFT code, on a shifted 2×2×2 mesh, with the ions' part from the harmonic modes at Γ. One soft mode can dominate that part in a cell.", "known_error": "These weren't themselves checked against measurements. In 356 oxide cells both constants were a median 2% above those of a method in VASP, whose static constant erred by about 25% against measured oxides. That one was 1.6 to 1.8 times too high for five of nine films with much La or Zr, and only 0.4 to 0.6 of the four highest measured constants, those of Nb₂O₅, SrTa₂O₆, LaLuO₃ and a bismuth borate.", "electronic_dielectric_constant": 3.94, "static_dielectric_constant": 16.8, "mean_born_charges_e": {"Ba": 2.81, "Hf": 4.52, "O": -2.43, "Zr": 4.72}}, "run_times": ["r²SCAN+rVV10 relaxation, perturbation theory with a field and Allen–Feldman sums in our DFT code (101 atoms): 771 s on 16 vCPUs (AMD EPYC)."]}